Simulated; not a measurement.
{"formula": "Mg6NiO8", "space_group": "Fm-3m", "property": "lattice thermal conductivity", "of": {"temperature_K": 600}, "method": {"name": "the phonons' Boltzmann equation with three-phonon, four-phonon and isotope scattering, and wave-like tunnelling between branches, on forces from r²SCAN+U", "program": "The DFT code, phono3py 4.13 and FourPhonon 1.3, with our own scripts for the force constants", "known_error": "In our test of r²SCAN near 300 K on 44 crystals that are bonded in three dimensions, it lay typically 13% above single crystals' measured values and 50% above polycrystals', and one in ten was off by a factor of 2."}, "notes": ["The crystal is taken as perfectly ordered, and any mixing of its elements on one kind of site, as in a solid solution, would usually lower the conductivity, and greatly if their masses differ widely.", "The conductivity is a mean over directions, for the perfect lattice as it is at 0 K, whether or not that survives to this temperature.", "The force constants were fitted to the forces in 42 randomly displaced supercells, with Born charges found by perturbation theory with r²SCAN+U.", "The strongest bonds set the cubic forces' share, which says little of a loosely held atom.", "The carriers' medians are weighted by the heat that each mode carries, and that of the free path needn't be the product of the other two. These medians follow whichever modes still carry the heat, so more scattering can raise them.", "Branches are counted from the lowest at each wavevector.", "The phonons' mesh has 729 wavevectors, and a listed mode's share of the heat is that of all its equivalent wavevectors together. The modes nearest Γ also stand for the longer waves that the mesh misses, so their shares, and those of the lowest frequencies, depend on the mesh.", "Tunnelling between branches is in the conductivity, and is left out of the shares of the heat and of the medians.", "The grains' walls are taken to scatter every phonon.", "An element's sites are numbered in the order in which the structure lists them.", "Wavevectors q are in the reciprocal axes of the conventional cell.", "The remaining notes are on the crystal's structure and ground state.", "In a compound of low-spin Fe, Co or Ni without moments, the gap in r²SCAN+U can be too wide as well as too narrow."], "structure": {"cell": {"a": 8.327}, "sites": [["Mg", "24d", 0, 0.25, 0.25], ["Ni", "4a", 0, 0, 0], ["O", "8c", 0.25, 0.25, 0.25], ["O", "24e", 0.2275, 0, 0]], "relaxed_in": "r²SCAN+U (U = 2.4 eV on Ni)", "starting_structure": "a calculated one from the Alexandria database"}, "values": {"conductivity_W_per_m_K": 9.6, "isotopically_pure_conductivity_W_per_m_K": 9.8, "conductivity_in_100_nm_grains_W_per_m_K": 7.3, "frequency_below_which_heat_is_carried_in_100_nm_grains_cm-1": {"50%": 165, "90%": 439}, "percent_of_heat_by_the_lowest_three_branches_in_100_nm_grains": 67, "lattice_thermal_diffusivity_mm2_per_s": 2.4, "isochoric_heat_capacity_MJ_per_m3_K": 3.94, "heat_carriers": {"median_free_path_nm": 17, "median_speed_km_per_s": 5.1, "median_lifetime_ps": 3.3, "percent_of_heat_capacity_that_carries_half_the_heat": 0.92}, "frequency_below_which_heat_is_carried_cm-1": {"50%": 129, "90%": 395}, "percent_of_heat_by_frequency_cm-1": {"0 to 50": 14, "50 to 100": 23, "100 to 150": 22, "150 to 200": 13, "200 to 250": 7, "250 to 300": 3, "300 to 350": 5, "350 to 400": 4, "400 to 450": 3, "450 to 500": 2, "over 500": 4}, "percent_of_heat_by_branch": {"1": 18, "2": 33, "3": 25, "4": 1, "5": 1, "6": 1, "7 to 45": 21}, "modes_that_carry_the_most_heat": [{"branch": 3, "at": "q = (1/9, 1/9, 1/9)", "equivalent_wavevectors": 8, "frequency_cm-1": 70, "speed_km_per_s": 9.0, "lifetime_ps": 18, "percent_of_heat": 9.7}, {"branch": 1, "at": "q = (2/9, 0, 0)", "equivalent_wavevectors": 6, "frequency_cm-1": 50, "speed_km_per_s": 5.5, "lifetime_ps": 37, "percent_of_heat": 5.2}, {"branch": 2, "at": "q = (2/9, 0, 0)", "equivalent_wavevectors": 6, "frequency_cm-1": 50, "speed_km_per_s": 5.5, "lifetime_ps": 37, "percent_of_heat": 5.2}, {"branch": 2, "at": "q = (2/9, 2/9, 0)", "equivalent_wavevectors": 12, "frequency_cm-1": 71, "speed_km_per_s": 5.6, "lifetime_ps": 20, "percent_of_heat": 4.8}, {"branch": 2, "at": "q = (4/9, 2/9, 0)", "equivalent_wavevectors": 24, "frequency_cm-1": 110, "speed_km_per_s": 5.3, "lifetime_ps": 9.3, "percent_of_heat": 3.4}, {"branch": 1, "at": "q = (1/3, 1/9, 1/9)", "equivalent_wavevectors": 24, "frequency_cm-1": 80, "speed_km_per_s": 5.2, "lifetime_ps": 6.4, "percent_of_heat": 2.4}, {"branch": 3, "at": "q = (1/3, 1/9, 1/9)", "equivalent_wavevectors": 24, "frequency_cm-1": 129, "speed_km_per_s": 8.1, "lifetime_ps": 2.5, "percent_of_heat": 2.2}, {"branch": 3, "at": "q = (2/9, 2/9, 0)", "equivalent_wavevectors": 12, "frequency_cm-1": 111, "speed_km_per_s": 8.3, "lifetime_ps": 4.2, "percent_of_heat": 2.2}], "heat_capacity_weighted_anharmonic_linewidth_percent_of_frequency": 1.8, "cubic_forces_at_classical_thermal_displacements_percent_of_harmonic": 19, "four_phonon_percent_of_heat_carrying_phonons_scattering": 9, "tunnelling_percent_of_conductivity": 11}, "ground_state": {"method": "r²SCAN+U", "program": "dft", "energy_above_hull_meV_per_atom": 0, "magnetic_order": "none"}, "notes_on_the_results": {"notes": ["The conductivity would be 11% higher without four-phonon scattering, and unchanged in the relaxation-time approximation.", "Our own correction for the longest sound waves, which phono3py's mesh samples poorly, gives 11% of the conductivity.", "Tunnelling isn't calculated again for the mean values without four-phonon scattering, with one isotope of each element and in grains, but is held at 1.0 W/(m K).", "By the fitted force constants, the lowest optical mode at Γ is 234 cm⁻¹, with 95% of its kinetic energy on Mg; and the lowest mode of the waves that double the cell, at L, is 148 cm⁻¹, moving the atoms mostly across the wavevector, with 38% of its kinetic energy on Mg, 36% on O (30% on O2) and 26% on Ni.", "A separate calculation of its harmonic spectrum, by frozen waves, found no imaginary mode at its own wavevectors."]}, "run_times": {"this_property": ["Drawing of randomly displaced supercells: 2 s on 4 vCPUs (AMD EPYC).", "r²SCAN+U single point, 36 runs: from 7 s (60 atoms, 9 k-points) to 17 s (75 atoms, 2×2×2 k-mesh) on 16 vCPUs, summing to 7.3 min.", "r²SCAN+U single point, 10 runs (45 atoms): from 14 s (9 k-points) to 22 s (12 k-points) on 4 vCPUs (AMD EPYC), summing to 3.1 min.", "r²SCAN+U DFPT permittivity and Born charges with their ground state (15 atoms, 5×5×5 k-mesh, 6×6×6 k-mesh for the field's response in a reduced basis): 72 s on 16 vCPUs (AMD EPYC).", "phono3py and FourPhonon, phonon Boltzmann transport with three-phonon scattering and randomly sampled four-phonon processes, after a fit of force constants to given forces (15 atoms, 729 three-phonon q-points): 1.7 min on 16 vCPUs (Intel Xeon).", "Together these used 2.9 vCPU-hours."]}}